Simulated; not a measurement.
{"step": "SiH3SiH* → SiH3* + SiH*", "face": "C49-TiSi₂(021)", "about": "Part of a network of reactions for the thermal atomic layer deposition of TiSi2 on itself. The slab was cut from the crystal at rev-vdW-DF2's lattice (a = 3.537, b = 13.585, c = 3.572 Å), and is 8.6 Å thick, with its lowest 56% of atoms held and Si outermost. In rev-vdW-DF2 it had the lowest surface energy, by only 0.1%, of 34 endings of 9 low-index faces that aren't polar, each in its smallest cell, at chemical potentials midway between those of the film's equilibria with its two neighbouring solids. In rev-vdW-DF2's tests of this slab with Cl, CO and an adatom, a finer k-mesh than the energies' moved an energy of adsorption by up to 0.010 eV (0.7%), a wider cell (where the site was the same) by 0.01 eV (0.8%), and more held layers by 0.04 eV (3.3%), where the percentages are of those energies' mean size. By rev-vdW-DF2's static energies this ending would take up more Si even at the film's Si-poor limit, so a lone fragment here binds to a face that would probably be partly covered. The solid TiSi2 of a cycle's reactions is the usual form, against which this one's static energy is -0.015 eV an atom in rev-vdW-DF2. The film is taken to be this form of the crystal, though it may grow in another, or be amorphous.", "method": "Plane-wave PAW DFT in our DFT code. rev-vdW-DF2 made the structures and vibrations, from starts that learned potentials proposed, and r²SCAN+rVV10, optB88-vdW and RPBE are single points on those structures. optB88-vdW is close kin to rev-vdW-DF2, so their agreement shows little, and RPBE has no dispersion, so it binds large fragments too weakly. A star marks what is adsorbed. Each fragment is alone in its cell on a clean face, where a film that grows is crowded and rough. Energies are electronic, with no zero-point energy unless they say so. The slab is Ti30Si60, with its lowest 50 atoms held, in a cell of 1.36 nm² by 25 Å, with a dipole correction. Its k-mesh is 2×2 shifted for structures and 3×3 for energies, which are extrapolated from a Gaussian smearing of 0.2 eV. Each energy had a search for lower electronic states. rev-vdW-DF2's also tested for a magnet, and the other methods have spin only where it found one. Wavenumbers are with the slab held still, so by the reduced mass the stretch of a bond to one of its atoms is too low, by up to about half where that atom is much the lighter. Reactants and products are each at their lowest found, and apart, from runs that aren't among those timed here. Atoms count as bonded within 1.22 times the sum of their covalent radii plus 0.1 Å, and hollows of different stacking aren't told apart.", "search": "The learned potential PET-MAD began 18 scans and 40 guesses with the bonds half made, and refined the lowest, which it also tried at 24 other places. Another learned potential climbed from 32 copies of the lowest tops. DFT tried 3 of the lowest paths, and a lower one may exist. Moves between sites and conformers are taken to be faster than the step. One calculator jumped between all these structures, which is the likely cause of any warning on its trajectory's energy.", "known_errors": ["Against 15 barriers of small molecules on Ru, Rh, Ir and NiAl, derived from measurements (three are those of functionals that match molecular beams, one of them RPBE), the mean absolute error was 0.41 eV (46% of the mean size) in rev-vdW-DF2, 0.50 (55%) in r²SCAN+rVV10, 0.35 (39%) in optB88-vdW and 0.16 (18%) in RPBE. On average rev-vdW-DF2 put the 7 from the gas 0.56 eV (77%) too low, the 5 splittings on the surface 0.29 eV (31%) too low and the 3 recombinations 0.28 eV (22%) too high. In rev-vdW-DF2, 29 differences between them of over 0.2 eV (0.87 on average) were 58% off, and 86% had the right sign. So rev-vdW-DF2 missed our pass mark (0.2 eV and 25%, with differences under 50% off and 85% right in sign). RPBE met it. Trends between faces are barely tested. No measured case had a halogen, a precursor or a large ligand, or was on Mo or a silicide.", "A random 162 steps were searched again on PET-MAD alone, about three times as hard and from another seed. In rev-vdW-DF2 its top was over 0.1 eV lower (about 14% of a typical barrier) in 24, and that much higher in 11. Only 10 of the lower ones were converged saddles that lead to the products, and those were at most 0.5 eV lower.", "As a test of the program alone, VASP made r²SCAN+rVV10 single points on the same structures for 1099 steps of smaller fragments without spin. Its barriers differed from our DFT code's by a mean 0.004 eV (0.6% of their mean size), and by at most 0.03."], "outcome": "The top is a saddle that was converged on DFT's forces, with a negative curvature along its mode. DFT relaxations from its two sides gave the structures before and after it. Those could stop at 0.05 eV/Å, so either may be a shelf and no true minimum.", "top_above_the_reactants_eV": {"r²SCAN+rVV10": 0.49, "optB88-vdW": 0.49, "RPBE": 0.4}, "reaction_energy_eV": {"rev-vdW-DF2": -0.62, "r²SCAN+rVV10": -0.74, "optB88-vdW": -0.69, "RPBE": -0.71, "range": "0.12 eV, 17% of their mean size (0.12 eV without RPBE)", "signs": "agree"}, "rates": {"about": "By transition-state theory, at kT/h over the highest in free energy of the top and the two sides, with no tunnelling, diffusion or count of equivalent paths. Where two fragments meet, a constant is per site, and is to be multiplied by both coverages. The adsorbate's atoms vibrate harmonically on a rigid slab, with imaginary modes and those under 50 cm⁻¹ raised to that, which understates the entropy of what is loosely bound.", "°C": [200, 300, 400], "forward": {"rev-vdW-DF2_zero_point_change_to_the_top_eV": -0.03, "rev-vdW-DF2_prefactor_over_the_top_at_300_°C_per_s": "1.6e+13", "log10_rate_constant_per_s": {"rev-vdW-DF2": [8.3, 9.2, 9.8], "r²SCAN+rVV10": [8.2, 9.1, 9.8], "optB88-vdW": [8.2, 9.1, 9.8], "RPBE": [9.1, 9.9, 10.4], "range": [0.9, 0.8, 0.6], "range_without_RPBE": [0.1, 0.1, 0.0]}}, "backward": {"rev-vdW-DF2_zero_point_change_to_the_top_eV": -0.05, "rev-vdW-DF2_prefactor_over_the_top_at_300_°C_per_s": "4.6e+12", "log10_rate_constant_per_s": {"rev-vdW-DF2": [1.4, 3.4, 4.8], "r²SCAN+rVV10": [0.0, 2.2, 3.8], "optB88-vdW": [0.6, 2.8, 4.3], "RPBE": [1.4, 3.4, 4.8], "range": [1.4, 1.2, 1.0], "range_without_RPBE": [1.4, 1.2, 1.0]}}}, "in_rev-vdW-DF2": {"apart": {"SiH3SiH*": "Si to 2 Si and 1 Ti; Si to 1 Si and 2 Ti; H to 1 Ti (×2)", "SiH3*": "Si to 1 Si and 1 Ti; H to 1 Ti", "SiH*": "Si to 4 Si and 2 Ti"}, "along_the_path": {"before": {"eV_against_the_top_on_the_structures_mesh": -0.01, "parting_Si1–Si3_Å": 2.52, "bonded": "Si to 2 Si and 2 Ti; Si to 2 Si and 1 Ti; H to 1 Ti"}, "top": {"eV_against_the_top_on_the_structures_mesh": 0.0, "parting_Si1–Si3_Å": 2.68, "bonded": "Si to 3 Si and 2 Ti; Si to 2 Si and 1 Ti; H to 1 Ti"}, "after": {"eV_against_the_top_on_the_structures_mesh": -0.19, "parting_Si1–Si3_Å": 3.31, "bonded": "Si to 3 Si and 2 Ti; Si to 1 Si and 1 Ti; H to 1 Ti"}}, "at_the_top": {"bonds_to_the_slab_Å": {"Si1–Si(s)": [2.51, 2.64, 2.93], "Si1–Ti(s)": [2.6, 2.72], "Si3–Si(s)": [2.53, 2.79], "Si3–Ti(s)": [2.78], "H4–Ti(s)": [1.91]}, "own_bonds_Å": {"Si1–H2": 1.51, "Si1–Si3": 2.68, "Si3–H4": 1.6, "Si3–H5": 1.5, "Si3–H6": 1.5}, "bader_charge_e": -0.46, "bader_charges_e": {"Si1": 0.37, "H2": -0.6, "Si3": 1.64, "H4": -0.62, "H5": -0.61, "H6": -0.62}, "work_function_eV": {"clean": 4.95, "with_it": 4.81}, "d_band_centre_of_the_bonded_atoms_when_clean_eV": 1.01, "largest_move_of_a_slab_atom_Å": 0.2, "wavenumbers_cm-1": "61i 137 158 166 229 249 340 435 455 530 585 645 898 1174 1504 2044 2062 2068", "structure_Å": "Si1 0.00 0.00 0.77; H2 0.08 0.28 2.25; Si3 -1.70 -1.96 1.43; H4 -2.37 -3.26 0.76; H5 -0.70 -2.66 2.31; H6 -2.81 -1.52 2.34; Ti(s) 1.88 -0.74 -1.05; Ti(s) -0.78 1.61 -1.12; Si(s) 0.30 -2.68 -0.38; Si(s) -2.39 -0.28 -0.34; Si(s) 1.66 1.75 0.07; Ti(s) -2.30 -2.92 -1.11"}}, "run_times": ["a search for a fragment's poses with the learned potential PET-MAD (96 atoms): 340 s on 16 vCPUs (Intel Xeon).", "a search for a step's saddles with the learned potential PET-MAD (96 atoms): 917 s on 16 vCPUs (AMD EPYC).", "rev-vdW-DF2 search for a saddle and its ends in our DFT code, with the learned potential PET-MAD choosing the steps (96 atoms): 1,829 s on 16 vCPUs (Intel Xeon).", "rev-vdW-DF2 relaxation of a slab in our DFT code (90 atoms): 52 s on 16 vCPUs (Intel Xeon).", "rev-vdW-DF2 single point on a slab in our DFT code, with a search for lower electronic states, 3 runs (90 to 96 atoms): 31 to 911 s each on 16 vCPUs (AMD EPYC, Intel Xeon).", "r²SCAN+rVV10 single point on a slab in our DFT code, with a search for lower electronic states, 2 runs (90 to 96 atoms): 119 to 182 s each on 16 vCPUs (AMD EPYC, Intel Xeon).", "optB88-vdW single point on a slab in our DFT code, with a search for lower electronic states, 2 runs (90 to 96 atoms): 33 to 42 s each on 16 vCPUs (AMD EPYC).", "RPBE single point on a slab in our DFT code, with a search for lower electronic states, 2 runs (90 to 96 atoms): 32 to 44 s each on 16 vCPUs (AMD EPYC).", "searches for saddles and their ends with a learned potential, and not DFT (96 atoms): 19 s on one shared H100.", "rev-vdW-DF2 force constants of an adsorbate by finite differences in our DFT code (96 atoms): 1,439 s on 16 vCPUs (Intel Xeon)."]}